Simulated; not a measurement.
{"formula": "C13H16Ru", "space_group": "P-1", "property": "relaxed structure and formation energy", "method": {"name": "r²SCAN+rVV10", "program": "dft", "known_error": "On molecular and organic crystals with hydrogen in our tests, none with a Hubbard U, it put 14 formation energies 0.1 eV per atom below their measured enthalpies, and made volumes 5% too small, on average. Its competing phases and elements may have used any of our builds. Put on one zero, their energies agreed within 0.13 meV per atom in nine of ten, but about one magnetic run in fifty ended in another state."}, "notes": ["The hull is built from a list of measured and predicted phases of these elements, in the same method. Most of those were relaxed by a learned potential and then loosely by DFT, which in a few left the potential's cell as it was.", "In our tests the cohesive energies of 22 transition metals missed by 0.4 eV per atom on average, and a compound carries its elements' errors in proportion.", "The formation energy leaves out zero-point energy, which matters with so much hydrogen.", "The cohesive energy is relative to free atoms, and not to free molecules.", "An organic compound can lie far above the hull and still keep, since its bonds change only over high barriers.", "The groups are judged by their atoms' distances, and leave out bonds to metals.", "A label such as C1 counts that element's sites, in the structure's order.", "The formation energy is relative to hcp Ru, graphite and H₂ molecules.", "Our list of phases has no other structure of this formula, so none was compared.", "In a crystal of molecules, the gap in r²SCAN+rVV10 was typically 35 to 45% narrower than by G₀W₀ in our tests."], "structure": {"cell": {"a": 7.555, "b": 8.201, "c": 8.397, "alpha": 90.34, "beta": 108.79, "gamma": 92.28}, "sites": [["Ru", "2i", 0.2287, 0.2423, 0.2642], ["C", "2i", 0.0111, 0.9415, 0.8001], ["C", "2i", 0.0099, 0.3017, 0.3773], ["C", "2i", 0.0777, 0.7893, 0.7733], ["C", "2i", 0.1453, -0.006, 0.3257], ["C", "2i", 0.164, 0.2375, 0.5034], ["C", "2i", 0.2197, 0.8351, 0.2936], ["C", "2i", 0.2262, 0.0812, 0.4797], ["C", "2i", 0.244, 0.4453, 0.1053], ["C", "2i", 0.2607, 0.3885, 0.9389], ["C", "2i", 0.3859, 0.2421, 0.9643], ["C", "2i", 0.4035, 0.4493, 0.2551], ["C", "2i", 0.4355, 0.186, 0.1449], ["C", "2i", 0.4919, 0.6946, 0.7218], ["H", "2i", 0.0379, 0.5782, 0.608], ["H", "2i", 0.0764, 0.0098, 0.9165], ["H", "2i", 0.1204, 0.3557, 0.8533], ["H", "2i", 0.1529, 0.7331, 0.3397], ["H", "2i", 0.1447, 0.5402, 0.0949], ["H", "2i", 0.1921, 0.7383, 0.8712], ["H", "2i", 0.2334, 0.3073, 0.6181], ["H", "2i", 0.1917, 0.8145, 0.1591], ["H", "2i", 0.344, 0.0315, 0.5755], ["H", "2i", 0.3162, 0.4887, 0.8797], ["H", "2i", 0.3163, 0.1416, 0.878], ["H", "2i", 0.3703, 0.8323, 0.3571], ["H", "2i", 0.3755, 0.7129, 0.6085], ["H", "2i", 0.4354, 0.545, 0.3514], ["H", "2i", 0.4857, 0.7253, 0.0656], ["H", "2i", 0.4955, 0.0663, 0.1668]], "relaxed_in": "r²SCAN+rVV10", "before_relaxation": {"source": "a measured one from the Crystallography Open Database", "space_group": "P-1", "cell": {"a": 7.669, "b": 8.274, "c": 8.549, "alpha": 91.82, "beta": 108.47, "gamma": 93.87}, "sites": [["Ru", "2i", 0.2342, 0.2509, 0.2718], ["C", "2i", 0.0006, 0.9366, 0.7925], ["C", "2i", 0.0098, 0.3076, 0.3701], ["C", "2i", 0.0679, 0.7895, 0.7732], ["C", "2i", 0.1496, 0.0077, 0.3352], ["C", "2i", 0.155, 0.2571, 0.499], ["C", "2i", 0.2226, 0.8499, 0.3088], ["C", "2i", 0.2237, 0.1045, 0.4853], ["C", "2i", 0.249, 0.4448, 0.1116], ["C", "2i", 0.2663, 0.3797, 0.9494], ["C", "2i", 0.3913, 0.2389, 0.9797], ["C", "2i", 0.4039, 0.4609, 0.2579], ["C", "2i", 0.442, 0.1961, 0.1594], ["C", "2i", 0.4901, 0.6761, 0.714], ["H", "2i", 0.0363, 0.5904, 0.6191], ["H", "2i", 0.0549, 0.0017, 0.892], ["H", "2i", 0.1427, 0.3416, 0.8729], ["H", "2i", 0.1534, 0.7616, 0.3429], ["H", "2i", 0.1573, 0.5274, 0.1019], ["H", "2i", 0.1684, 0.7545, 0.8591], ["H", "2i", 0.2081, 0.3254, 0.5964], ["H", "2i", 0.2091, 0.8319, 0.1915], ["H", "2i", 0.3181, 0.0672, 0.5752], ["H", "2i", 0.3189, 0.4675, 0.8976], ["H", "2i", 0.3265, 0.1431, 0.9072], ["H", "2i", 0.3533, 0.8527, 0.3745], ["H", "2i", 0.3842, 0.6823, 0.62], ["H", "2i", 0.434, 0.5552, 0.3307], ["H", "2i", 0.4952, 0.7297, 0.0474], ["H", "2i", 0.4964, 0.0899, 0.1856]]}}, "values": {"formation_energy_eV_per_atom": -0.009, "energy_above_hull_meV_per_atom": 162, "cohesive_energy_eV_per_atom": 4.82, "band_gap_eV": 3.38, "gap_is_direct": false, "least_direct_gap_eV": 3.45, "density_g_per_cm3": 1.84, "volume_Å3_per_atom": 8.2, "magnetic_order": "none", "covalent_groups_of_non_metals_per_formula_unit": {"C7H8": 1, "C6H8": 1}, "dimensions_of_bonding": 0, "is_polar": false, "nearest_neighbours_Å": {"C–H": 1.08, "C–C": 1.41, "Ru–C": 2.12}, "neighbours": {"Ru": "10 C at 2.12 to 2.25 Å", "C1, C2, C3, C5, C7, C8, C11, C12 and C13": "1 H at 1.08 to 1.09 Å, 2 C at 1.41 to 1.52 Å (C–C–C 114 to 121°) and 1 Ru at 2.12 to 2.25 Å", "C4": "3 C (1 at 1.41, 1 at 1.43 and 1 at 1.50 Å) and 1 Ru at 2.22 Å", "C6": "3 H (2 at 1.09 and 1 at 1.10 Å) and 1 C at 1.50 Å", "C9 and C10": "2 H at 1.09 to 1.10 Å (106° apart) and 2 C at 1.51 to 1.53 Å (C–C–C 110°)", "H1, H2, H3, H4, H5, H6, H7, H8, H9, H10, H11, H12, H13, H14, H15 and H16": "1 C at 1.08 to 1.10 Å"}, "lowest_mixture_of_other_formulas": [{"formula": "CH4", "space_group": "I-43m", "share_of_atoms": 0.667, "formation_energy_eV_per_atom": -0.258, "structure_is_from": "the Materials Project"}, {"formula": "C", "share_of_atoms": 0.3}, {"formula": "Ru", "share_of_atoms": 0.033}], "energy_above_that_mixture_meV_per_atom": 162}, "measured": ["Measured at 100 K: a = 7.669 Å, b = 8.274 Å, c = 8.549 Å, α = 91.82°, β = 108.47° and γ = 93.87° (Jipa et al., Journal of Materials Chemistry, 2011; COD 7205560). The relaxed volume is 4.0% smaller. In the measured cell, the relaxed fractional coordinates put every atom but H within 0.21 Å of its measured place, and every H within 0.37 Å. A measured place of H is often rough, above all where it was found with X-rays, which hardly see H and put it too near the atom that it is bonded to."], "notes_on_the_results": {"notes": ["DFT reaches this structure both by itself and after a learned potential has taken the relaxation's first steps. No distortion of lower symmetry was looked for, except any that an order of spins or orbitals brings, so the crystal may be unstable against one.", "The strongest bonds, judged by their lengths, form separate RuC₁₃H₁₆ groups, and the shortest contact between those is H–H at 2.09 Å. Between atoms other than H it is C–C at 3.41 Å.", "No moments survive from a start with parallel spins.", "The band gap is indirect, from the zone-boundary point k = (0.5, 0, −0.5) to a point near k = (0.07, 0.11, 0.07). The least direct gap lies at a point near k = (0.37, 0.06, −0.54). Here k is in the reciprocal axes of the conventional cell."]}, "run_times": {"relaxation_and_ground_state": ["The learned potential PET-MAD, first guess at the structure, which DFT may not use (60 atoms): 35 s on 4 vCPUs (Intel Xeon).", "r²SCAN+rVV10 single point, 2 runs (60 atoms, 3×3×3 k-mesh, spin-polarised): 16 to 17 s each on 16 vCPUs (AMD EPYC).", "r²SCAN+rVV10 relaxation, 4 runs (60 atoms): from 12 s (3×3×3 k-mesh, 2 steps) to 31 s (3×3×3 k-mesh, 13 steps) on 16 vCPUs (AMD EPYC), summing to 91 s.", "r²SCAN+rVV10 single point with band energies, 2 runs (60 atoms, 3×3×3 k-mesh): 15 s (bands at 38 k-points) and 20 s (bands at 107 k-points) on 16 vCPUs (AMD EPYC).", "Together these used 45 vCPU-minutes."]}}